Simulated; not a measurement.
{"formula": "BiNpO4", "space_group": "P4/mmm", "property": "refractive index and optical absorption", "method": {"name": "r²SCAN by independent particles, moved to HSE06's gap, without excitons, local fields, phonons or spin–orbit coupling", "program": "dft", "known_error": "In our test on PbTe, whose gap spin–orbit coupling nearly closes, this method falsely made it a solar cell of 28% efficiency."}, "notes": ["Spin–orbit coupling, which is left out, splits a partly filled f shell, and may change the gap and this spectrum markedly.", "The onsets share the error of HSE06's gap. We have no test on such magnets, and in our tests on four magnetic dioxides of actinides HSE06 missed the measured gap by 0.3 eV on average.", "The remaining notes are on the crystal's structure and ground state.", "A partly filled 5f shell has several states in r²SCAN, and a calculation can end in one that is up to 0.1 eV per atom above the lowest, with another gap and another ranking of the magnetic orders.", "The ground state's moments on neptunium are the spins alone, without the orbital moments that spin–orbit coupling brings. The real moments on neptunium, and their order, may be quite different, or they may vanish.", "r²SCAN puts the filled 5f levels of neptunium too high and the empty ones too low, so the real gap may be much wider than r²SCAN's, as it was by 1.5 to 2 eV in our tests of three dioxides.", "r²SCAN can choose the wrong magnetic order, or give one to a crystal that really has none."], "caution": "Some of these results are doubtful; see the notes after them.", "structure": {"cell": {"a": 3.812, "c": 5.501}, "sites": [["Bi", "1a", 0, 0, 0], ["Np", "1d", 0.5, 0.5, 0.5], ["O", "4i", 0, 0.5, 0.2704]], "relaxed_in": "r²SCAN", "starting_structure": "a calculated one, made by putting other elements into a structure from the Materials Project or the Crystallography Open Database and relaxing it with the learned potential PET-OMat"}, "values": {"refractive_index_at_long_wavelengths": 3.14, "electronic_permittivity": 9.86, "refractive_index_at_589_nm": 2.44, "refractive_index_at_589_nm_by_polarisation": {"across c": 2.45, "along c": 2.68}, "birefringence_at_long_wavelengths": 0.034, "birefringence_at_589_nm": 0.233, "abbe_number": null, "onset_of_direct_absorption_at_1_per_μm_eV": 1.15, "onset_above_band_gap_eV": 0.28, "onset_of_direct_absorption_at_10_per_μm_eV": 1.5, "direct_absorption_at_589_nm_per_μm": 42, "efficiency_of_an_ideal_solar_cell_0.5_μm_thick_by_direct_absorption_percent": 22.3}, "ground_state": {"method": "r²SCAN", "program": "dft", "energy_above_hull_meV_per_atom": 78, "magnetic_order": "ferromagnetic", "kind_of_order_is_decided_in_this_method": false}, "notes_on_the_results": {"notes": ["Spin–orbit coupling takes much of r²SCAN's gap, so this spectrum, which lacks it, may be far from the real one.", "Every transition is moved up by 0.75 eV, which makes the least direct gap 1.15 eV, as in HSE06. The band gap in HSE06 is 0.87 eV, and without phonons nothing is absorbed between the two.", "The transition across r²SCAN's least direct gap, at R, is weak: its Kane energy 2|p|²/m is 0.83 eV, as a mean over polarisations (0.00 across c and 2.5 along c). No transition at that point up to 3.0 eV higher has a mean Kane energy of 1 eV.", "Some polarisation reaches 1 per μm at 1.15 eV, and at 1.23 eV all of them do, a spread of 0.08 eV. By axis, it is first reached at 1.23 eV across c and 1.15 eV along c.", "Up to 8 eV, the mean ε₂, smoothed by 0.1 eV, has peaks of 13 at 1.9 eV, 3.9 at 2.9 eV and 9.6 at 7.1 eV.", "Light of 589 nm lies above the direct gap, so the index there is the real part of a complex one, which we haven't tested and which can change fast with the wavelength. The mean index doesn't rise from 656 nm to 486, where it is 3.64 and 2.34, so it has no Abbe number.", "Sunlight (AM1.5G) offers 52.1 mA/cm² above the band gap of 0.87 eV, of which a film 500 nm thick on a mirror, with no reflection at its front, absorbs 42.0 by direct transitions. With only the radiative loss of a perfect absorber with that gap, a film's efficiency would be 22.3%. That is as uncertain as the absorption near the edge.", "The shift exceeds the gap that it corrects, so the strength of the absorption near the edge is uncertain. Where that absorption is strong, the index is uncertain too, even at long wavelengths. In a magnet one shift for all transitions is crude, and those within an ion's own shell, which colour many such crystals, are missing. With Bi and Np, spin–orbit coupling could lower the edge by anything from almost nothing to about 1.2 eV, and no value from this spectrum is corrected for that. If p, d or f levels of Bi and Np form a band edge, spin–orbit coupling mixes them, which can brighten a weak or forbidden transition, though not one that parity forbids, and can shrink the spread between polarisations. r²SCAN misplaces the f levels of Np, so the transitions from or to them are unreliable.", "The remaining notes are on the crystal's structure and ground state.", "The magnetic order is undecided, since the lowest states are too close to rank with confidence.", "The gap depends on the order: in r²SCAN and on the same k-points, another state, with opposed spins and no net moment, has a gap that is 0.06 eV wider."]}, "run_times": {"this_property": ["HSE06 single point with band energies, 2 runs (6 atoms, 108 k-points, bands at 5 k-points, spin-polarised): 53 to 56 s each on 16 vCPUs (Intel Xeon).", "PBEsol+U single point, 2 runs (6 atoms, 32 k-points, spin-polarised): 6 to 7 s each on 4 vCPUs (Intel Xeon).", "PBEsol+U search for the lowest filling of the orbitals (6 atoms, 32 k-points, spin-polarised, light settings): 15 s on 4 vCPUs (Intel Xeon).", "r²SCAN single point with independent-particle optics, 2 runs (6 atoms, 1,176 k-points, spin-polarised): 56 s (1 k-point for the optics, 20 empty bands) and 12 min (31 empty bands, k·p interpolation between the k-points) on 4 vCPUs (Intel Xeon).", "Together these used 82 vCPU-minutes."]}}